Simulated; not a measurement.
{"formula": "SrFeCmO4", "space_group": "I4mm", "property": "relaxed structure and formation energy", "method": {"name": "r²SCAN+U (U = 2.5 eV on Fe)", "program": "dft", "known_error": "On oxides and halides with a U in our tests, it missed measured formation enthalpies by 0.03 eV per atom and volumes by 1% on average."}, "notes": ["DFT took every step of the relaxation. No distortion of lower symmetry was looked for, except any that an order of spins or orbitals brings, so the crystal may be unstable against one.", "The values with spin–orbit coupling rest on a further run, with no atom moved and the spins started along c. All the others leave it out. With Pa to Cm we haven't tested the coupling's effect on the formation energy against measurement, and it can differ much between functionals and between programs.", "The hull is built from a list of measured and predicted phases of these elements, in the same method. Most of those were relaxed by a learned potential and then loosely by DFT, which in a few left the potential's cell as it was.", "The energies of the metals with a U, and of O₂, F₂ and Cl₂, each have a shift that is fitted to measured formation enthalpies.", "The density takes Cm's mass number as 247.", "A label such as O1 counts that element's sites, in the structure's order.", "Our list of phases has no other structure of this formula, so none was compared.", "Nearly all the compounds of Cm from which the hull is built are copies of like elements' compounds, so a missing competing phase is likelier than usual.", "Curium has no stable isotope, so this crystal is radioactive.", "Its gap is called direct or indirect in the zone of the magnetic cell, which is twice as large as the crystal's primitive cell and folds its bands.", "In our tests on oxides, the gap in r²SCAN with a U missed measured ones by 0.5 eV on average, and was about as often too wide as too narrow.", "r²SCAN+U can choose the wrong magnetic order, or give one to a crystal that really has none."], "structure": {"cell": {"a": 3.854, "c": 12.427}, "sites": [["Sr", "2a", 0, 0, 0], ["Fe", "2a", 0, 0, 0.3611], ["Cm", "2a", 0, 0, 0.7163], ["O", "2a", 0, 0, 0.1896], ["O", "2a", 0, 0, 0.5297], ["O", "4b", 0, 0.5, 0.3474]], "relaxed_in": "r²SCAN+U (U = 2.5 eV on Fe)", "before_relaxation": {"source": "a guess, made by putting other elements into another crystal's structure, with its cell estimated from like compounds, by learned potentials and a fit to DFT's volumes", "space_group": "I4mm", "cell": {"a": 3.83, "c": 12.463}, "sites": [["Sr", "2a", 0, 0, 0], ["Fe", "2a", 0, 0, 0.3597], ["Cm", "2a", 0, 0, 0.7161], ["O", "2a", 0, 0, 0.1884], ["O", "2a", 0, 0, 0.5277], ["O", "4b", 0, 0.5, 0.3461]]}}, "values": {"formation_energy_eV_per_atom": -2.809, "energy_above_hull_meV_per_atom": 28, "band_gap_eV": 2.63, "gap_is_direct": false, "least_direct_gap_eV": 2.68, "density_g_per_cm3": 8.18, "volume_Å3_per_atom": 13.18, "magnetic_order": "antiferromagnetic", "kind_of_order_is_decided_in_this_method": true, "net_moment_μB_per_formula_unit": 0.0, "formation_energy_with_spin_orbit_eV_per_atom": -2.796, "band_gap_with_spin_orbit_eV": 2.58, "dimensions_of_bonding": 3, "is_polar": true, "nearest_neighbours_Å": {"Fe–O": 1.93, "Cm–O": 2.32, "Sr–O": 2.36}, "neighbours": {"Sr": "9 O (1 at 2.36, 4 at 2.70 and 4 at 2.75 Å)", "Fe": "6 O (4 at 1.93, 1 at 2.10 and 1 at 2.13 Å) [FeO₆ octahedron, uneven bonds, angles 85 to 95°]", "Cm": "9 O (1 at 2.32, 4 at 2.52 and 4 at 2.75 Å)", "O1": "1 Fe at 2.13 Å, 1 Sr at 2.36 Å and 4 Cm at 2.75 Å", "O2": "1 Fe at 2.10 Å, 1 Cm at 2.32 Å and 4 Sr at 2.75 Å", "O3": "2 Fe at 1.93 Å (170° apart), 2 Cm at 2.52 Å and 2 Sr at 2.70 Å"}, "shortest_distances_of_other_pairs_Å": {"Sr–Fe": 3.23, "Fe–Cm": 3.27, "Sr–Cm": 3.53, "Sr–Sr": 3.85, "Fe–Fe": 3.85, "Cm–Cm": 3.85}, "lowest_mixture_of_other_formulas": [{"formula": "Sr3Fe2O6", "space_group": "I4/mmm", "share_of_atoms": 0.524, "formation_energy_eV_per_atom": -2.55, "structure_is_from": "the Materials Project"}, {"formula": "Cm2O3", "space_group": "Ia-3", "share_of_atoms": 0.238, "formation_energy_eV_per_atom": -3.588, "structure_is_by_analogy": true}, {"formula": "FeCmO3", "space_group": "Pnma", "share_of_atoms": 0.238, "formation_energy_eV_per_atom": -2.718, "structure_is_by_analogy": true}], "energy_above_that_mixture_meV_per_atom": 28}, "notes_on_the_results": {"notes": ["Through its 9 O, Sr shares faces with 4 Sr, 4 Fe and 1 Cm, edges with 4 Cm, and corners with 4 Sr, 1 Fe and 4 Cm. Through its 6 O, Fe shares faces with 4 Sr and 4 Cm, and corners with 1 Sr, 4 Fe (Fe–O–Fe 170°) and 1 Cm. Through its 9 O, Cm shares faces with 1 Sr, 4 Fe and 4 Cm, edges with 4 Sr, and corners with 4 Sr, 1 Fe and 4 Cm.", "The formation energy is relative to fcc Sr (ferromagnetic in r²SCAN, unlike the real metal; the moments lower that metal by about 8 meV per Sr atom), Fe's fitted energy, antiferromagnetic distorted double hcp Cm and O₂'s fitted energy.", "The relaxed crystal is itself among the listed phases, one built by analogy with a form of SrNdFeO₄.", "Occupations of the d shells' natural orbitals, out of 1 for each spin, with U = 2.5 eV on Fe: Fe, majority 1.00 × 3, 0.99, 0.98 and minority 0.30, 0.27, 0.11, 0.10 × 2."]}, "run_times": {"relaxation_and_ground_state": ["r²SCAN+U single point, 13 runs (spin-polarised): from 25 s (7 atoms, 100 k-points) to 93 s (7 atoms, 512 k-points) on 4 vCPUs (Intel Xeon), summing to 11 min.", "r²SCAN+U single point, 4 runs (spin-polarised): from 19 s (14 atoms, 144 k-points, light settings) to 43 s (28 atoms, 64 k-points, light settings) on 16 vCPUs (Intel Xeon), summing to 1.8 min.", "r²SCAN+U search for the lowest filling of the orbitals, 2 runs (7 atoms, 32 k-points, spin-polarised, light settings): 20 to 24 s each on 4 vCPUs (Intel Xeon).", "r²SCAN+U relaxation, 2 runs (7 atoms, 243 k-points, spin-polarised): 2.9 min (8 steps) and 3.8 min (10 steps) on 4 vCPUs (Intel Xeon).", "r²SCAN+U relaxation (14 atoms, 75 k-points, spin-polarised, 8 steps): 54 s on 16 vCPUs (Intel Xeon).", "r²SCAN+U single point with band energies, 2 runs (14 atoms, 200 k-points, spin-polarised): 36 s (bands at 15 k-points) and 41 s (bands at 64 k-points) on 16 vCPUs (Intel Xeon).", "r²SCAN+U single point with band energies (14 atoms, 36 k-points, bands at 11 k-points, spin-polarised): 54 s on 4 vCPUs (Intel Xeon).", "r²SCAN+U+SOC single point with band energies (14 atoms, 36 k-points, bands at 11 k-points): 88 s on 16 vCPUs (Intel Xeon).", "Together these used 2.7 vCPU-hours."]}}